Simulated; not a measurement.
{"material": "amorphous SiO₂/largely crystalline HfO₂ with an oxide layer of 50% Pm and 50% Zr, at 3.6×10¹⁴ cations/cm²", "family": "thinner and thicker dipole layers between amorphous silica and largely crystalline hafnia", "design": {"dopant": "Pm", "codopant": "Zr", "share": 50, "cations": 4}, "added_cations_1e14_per_cm2": {"Pm": 1.81, "Zr": 1.81}, "method": "Learned potentials made this structure. NEP89 quenched the two films, and PET-MAD relaxed them, and then, with every mass set to 25 u, melted the middle of the stack at 5000 K, held it at 3200 K for 4.5 ps, cooled it to 1400 K in 9 ps and then to 100 K, and relaxed it. r²SCAN in our DFT code at 500 eV (PAW, Γ point, dipole correction) then relaxed it for up to 12 steps, towards 0.12 eV/Å. Atoms tagged 0 stayed where the potentials put them, and those tagged 2 moved as one body. The undoped stacks' and crystalline oxides' values were calculated beforehand in our DFT code, with the same PAW files. A threshold shift is the vacuum step of a blank, which is the same stack with a layer of HfO₂, less this stack's. The learned potential is poor for open 4f shells, so it melted La in place of Pm, and only the DFT relaxation tells the two apart. There Pm is trivalent, with its 4f electrons held in the core, so their levels are left out of the gap. The blank's layer has as many cations as this one. What HSE06 adds to the blank is taken from a blank with eight. No cell was tested for whether bonds still join the silica to the hafnia.", "check_against_measurements": "At this dose the method failed its check. With La, Al and Y, mean shifts from the blank were 0.165 V off, where predicting no shift gives 0.166, though the three came out in the measured order. From the stack with no layer, which wasn't the check's zero, they were 0.05 V off. The measured values were interpolated or scaled from other doses, and the other elements and quantities are unchecked at this one. No measured shift was compared for Pm. No measured shift was compared for Zr.", "limits": "There is no silicon channel, gate metal or fixed charge, and the layer was put at the interface by hand. The potentials have no explicit long-range electrostatics. PET-MAD's energies favour large dipoles more than r²SCAN's do, so it probably exaggerates differences between layers. The slab's free faces can set its gap. The melt's height is fixed by an assumed volume for each oxide, which the added thickness mostly repeats.", "note": "This is one small glass. Its step scatters from glass to glass by 0.6 to 1.2 V, depending on the layer, so only the mean of many is a prediction. A state's shares are as our DFT code divides it among the atoms, and another division would give other shares.", "caution": "Some of these results are doubtful; see the notes after them.", "zero_of_the_shifts": "The blank only adds HfO₂ to HfO₂, which should shift nothing, yet its vacuum step lies 0.21 ± 0.05 V from that of the stack with no layer, for an unknown cause. So the zero of these shifts is unsure by about that much, and those from the blank were mostly more negative than the measured ones.", "threshold_shift_of_all_cells_V": {"mean": -0.258, "standard_error": 0.069, "cells": 127, "mean_from_the_stack_with_no_layer": -0.045}, "r2SCAN": {"vacuum_step_hafnia_less_silica_eV": -0.995, "slab_gap_eV": 4.088, "highest_filled_state_shares": {"O": 0.95, "Si": 0.0, "Hf": 0.05, "Pm": 0.0, "Zr": 0.0}, "lowest_empty_state_shares": {"O": 0.53, "Si": 0.03, "Hf": 0.34, "Pm": 0.02, "Zr": 0.08}, "threshold_shift_V": 0.332, "largest_force_left_eV_per_angstrom": 0.056, "dopants": {"Pm": {"effective_coordination_number": 5.5, "oxygen_bond_angstrom": 2.418, "share_of_its_oxygens_on_Si": 0.38, "share_of_its_oxygens_on_Hf": 0.69}, "Zr": {"effective_coordination_number": 4.97, "oxygen_bond_angstrom": 2.059, "share_of_its_oxygens_on_Si": 0.67, "share_of_its_oxygens_on_Hf": 0.22}}, "Si_O_Si_bridges": 39, "oxygens_on_one_Si": 18, "O_O_bonds": 0}, "structure_from_the_learned_potentials": {"cell_angstrom": [10.5, 10.5, 28.0], "elements": "O O O O O O O O O Si O O Si Si O Si Si Si O O O O O O O Si O O O O O Si O O O O O O O O O O Si Si Si O Si O O O Si O O O Si Si O O Si Si Si O Si O Si Si O O Si O Si Si O Hf O O Hf Hf Hf O O Hf Hf O O O O Hf O O O O Hf Hf Hf Hf Hf O O O O Hf Hf O O O Hf O Hf O O O Hf Hf O O Hf O O Hf O Hf O O O Hf Hf O O O O O O Hf O O O O O O O O O O O O Pm Pm O O Zr O O Zr O", "tags": "01101110110101000101001000100111001000011100110111111101000100000100111121112212122111121122111111222112222212221121222222121221111122122212111111111111111", "positions_angstrom": [[2.528, 2.356, 7.808], [2.956, 7.95, 10.975], [9.609, 0.248, 10.851], [9.384, 2.866, 5.536], [6.426, 1.897, 15.075], [0.69, 6.776, 10.716], [7.414, 5.684, 19.097], [5.701, 1.542, 8.194], [4.008, 2.284, 10.314], [1.71, 7.838, 9.977], [9.777, 0.232, 5.805], [9.098, 8.246, 10.292], [1.121, 2.605, 8.582], [0.391, 9.625, 17.758], [4.651, 5.591, 5.266], [5.046, 5.304, 8.42], [5.757, 1.38, 6.581], [9.885, 9.561, 9.801], [10.267, 6.33, 7.621], [9.225, 3.143, 10.715], [6.161, 8.542, 7.923], [0.676, 4.146, 8.426], [8.15, 2.302, 12.731], [8.3, 8.687, 6.254], [2.06, 7.514, 8.406], [2.782, 2.344, 6.19], [3.066, 0.044, 11.085], [6.246, 7.569, 5.48], [6.214, 5.723, 7.388], [4.345, 9.166, 12.916], [1.333, 1.921, 10.026], [9.558, 6.763, 10.712], [2.756, 3.814, 5.502], [6.211, 10.37, 6.106], [6.668, 2.158, 10.551], [10.495, 1.789, 7.741], [9.468, 9.701, 8.26], [2.093, 6.323, 6.097], [4.251, 1.66, 5.968], [5.144, 9.116, 10.277], [1.89, 2.098, 12.272], [6.743, 7.062, 10.481], [6.706, 8.83, 6.426], [8.045, 3.649, 6.122], [3.933, 9.197, 11.378], [4.239, 1.886, 16.735], [3.29, 5.213, 6.084], [0.972, 9.275, 9.894], [1.482, 5.966, 16.774], [4.689, 6.683, 9.179], [4.871, 2.255, 15.248], [5.526, 4.033, 9.244], [6.187, 6.419, 13.101], [8.709, 6.474, 12.074], [1.117, 7.121, 7.135], [7.716, 3.097, 11.368], [1.428, 1.684, 5.541], [7.371, 4.934, 5.294], [9.78, 4.975, 8.387], [2.709, 1.59, 10.965], [6.162, 5.963, 5.783], [6.855, 2.518, 6.145], [9.676, 9.382, 6.689], [8.59, 4.231, 7.562], [10.389, 1.69, 6.109], [5.764, 7.885, 9.42], [3.717, 4.89, 7.614], [0.492, 8.458, 6.444], [7.101, 6.15, 11.803], [9.126, 5.556, 9.731], [5.445, 2.447, 9.536], [9.04, 5.484, 15.465], [3.623, 9.148, 22.734], [7.107, 4.677, 17.486], [1.988, 3.294, 17.047], [10.317, 1.641, 13.864], [1.874, 2.748, 22.304], [1.874, 7.997, 22.302], [5.411, 6.068, 14.904], [7.126, 6.708, 22.67], [0.284, 2.603, 18.768], [3.623, 5.333, 21.204], [5.374, 7.996, 22.302], [3.645, 2.708, 19.012], [5.308, 10.023, 17.23], [4.559, 3.913, 15.282], [9.027, 6.001, 17.042], [0.127, 0.083, 21.203], [0.171, 5.59, 19.074], [9.731, 6.7, 14.642], [0.122, 3.898, 22.728], [5.373, 9.463, 20.914], [2.06, 1.597, 18.562], [5.212, 1.188, 18.494], [3.99, 4.012, 17.542], [9.852, 8.713, 14.744], [0.164, 4.24, 17.583], [3.516, 7.948, 17.88], [0.125, 6.709, 22.67], [3.625, 1.458, 22.676], [1.874, 4.212, 20.912], [5.531, 8.14, 17.636], [2.09, 6.837, 18.573], [8.876, 9.467, 20.91], [1.876, 1.486, 20.722], [8.877, 6.738, 20.716], [8.874, 2.746, 22.297], [0.125, 9.15, 22.728], [8.884, 1.594, 18.488], [7.121, 3.896, 22.723], [5.371, 1.484, 20.716], [7.125, 1.457, 22.667], [8.928, 7.152, 18.731], [1.659, 6.43, 14.815], [5.374, 6.735, 20.719], [5.913, 3.227, 18.008], [5.372, 2.747, 22.297], [8.873, 4.215, 20.909], [8.88, 1.487, 20.714], [0.123, 5.332, 21.202], [1.876, 6.734, 20.719], [7.124, 0.08, 21.201], [8.703, 3.511, 17.86], [3.624, 3.899, 22.73], [0.436, 8.179, 18.565], [7.123, 5.332, 21.202], [3.624, 0.081, 21.208], [10.353, 0.117, 18.954], [3.863, 1.418, 14.298], [5.769, 7.892, 15.671], [5.349, 5.711, 17.045], [3.568, 6.816, 14.758], [1.877, 9.461, 20.91], [8.875, 7.999, 22.298], [7.146, 0.695, 19.012], [3.624, 6.707, 22.674], [0.124, 1.457, 22.674], [5.372, 4.213, 20.908], [3.35, 5.331, 18.96], [7.124, 9.148, 22.727], [8.965, 1.225, 16.532], [10.04, 4.219, 15.542], [1.282, 8.49, 14.432], [7.413, 8.257, 18.362], [7.028, 4.539, 11.568], [9.833, 9.12, 16.618], [3.834, 9.472, 15.016], [1.773, 2.761, 14.563], [1.679, 4.841, 13.79], [1.616, 10.492, 17.151], [8.358, 1.349, 14.645], [3.539, 0.216, 19.139], [7.456, 5.125, 15.334], [10.223, 1.822, 11.822], [8.534, 9.97, 14.071]]}, "structure_after_r2SCAN": {"cell_angstrom": [10.5, 10.5, 28.0], "elements": "O O O O O O O O O Si O O Si Si O Si Si Si O O O O O O O Si O O O O O Si O O O O O O O O O O Si Si Si O Si O O O Si O O O Si Si O O Si Si Si O Si O Si Si O O Si O Si Si O Hf O O Hf Hf Hf O O Hf Hf O O O O Hf O O O O Hf Hf Hf Hf Hf O O O O Hf Hf O O O Hf O Hf O O O Hf Hf O O Hf O O Hf O Hf O O O Hf Hf O O O O O O Hf O O O O O O O O O O O O Pm Pm O O Zr O O Zr O", "tags": "01101110110101000101001000100111001000011100110111111101000100000100111121112212122111121122111111222112222212221121222222121221111122122212111111111111111", "positions_angstrom": [[2.528, 2.356, 7.808], [3.003, 7.989, 10.983], [9.69, 0.292, 10.832], [9.384, 2.866, 5.536], [6.605, 1.905, 14.85], [0.757, 6.802, 10.729], [7.838, 5.81, 18.94], [5.701, 1.542, 8.194], [4.1, 2.308, 10.312], [1.764, 7.867, 9.977], [9.777, 0.232, 5.805], [9.171, 8.278, 10.316], [1.121, 2.605, 8.582], [0.803, 9.742, 17.593], [4.651, 5.591, 5.266], [5.046, 5.304, 8.42], [5.757, 1.38, 6.581], [9.937, 9.591, 9.793], [10.267, 6.33, 7.621], [9.336, 3.129, 10.548], [6.161, 8.542, 7.923], [0.676, 4.146, 8.426], [8.362, 2.351, 12.624], [8.3, 8.687, 6.254], [2.06, 7.514, 8.406], [2.782, 2.344, 6.19], [3.133, 0.06, 11.033], [6.246, 7.569, 5.48], [6.214, 5.723, 7.388], [4.432, 9.251, 12.908], [1.404, 1.911, 10.008], [9.631, 6.79, 10.707], [2.756, 3.814, 5.502], [6.211, 10.37, 6.106], [6.775, 2.154, 10.495], [10.495, 1.789, 7.741], [9.468, 9.701, 8.26], [2.093, 6.323, 6.097], [4.251, 1.66, 5.968], [5.218, 9.091, 10.296], [2.027, 2.17, 12.227], [6.851, 7.03, 10.371], [6.706, 8.83, 6.426], [8.045, 3.649, 6.122], [4.004, 9.224, 11.386], [4.597, 1.998, 16.666], [3.29, 5.213, 6.084], [1.024, 9.302, 9.87], [1.866, 6.059, 16.634], [4.704, 6.675, 9.2], [5.082, 2.331, 15.125], [5.573, 4.043, 9.226], [6.26, 6.428, 12.958], [8.786, 6.474, 12.058], [1.117, 7.121, 7.135], [7.857, 3.097, 11.258], [1.428, 1.684, 5.541], [7.371, 4.934, 5.294], [9.78, 4.975, 8.387], [2.805, 1.607, 10.932], [6.162, 5.963, 5.783], [6.855, 2.518, 6.145], [9.676, 9.382, 6.689], [8.59, 4.231, 7.562], [10.389, 1.69, 6.109], [5.801, 7.87, 9.409], [3.717, 4.89, 7.614], [0.492, 8.458, 6.444], [7.201, 6.135, 11.701], [9.178, 5.585, 9.734], [5.521, 2.461, 9.525], [9.409, 5.591, 15.304], [4.045, 9.299, 22.573], [7.499, 4.807, 17.336], [2.371, 3.393, 16.841], [10.512, 1.736, 13.806], [2.296, 2.898, 22.143], [2.296, 8.147, 22.14], [5.66, 6.168, 14.81], [7.548, 6.858, 22.509], [0.697, 2.726, 18.596], [4.045, 5.483, 21.042], [5.796, 8.146, 22.141], [4.023, 2.862, 18.888], [5.701, 10.152, 17.092], [4.884, 4.009, 15.176], [9.436, 6.119, 16.874], [0.549, 0.233, 21.042], [0.58, 5.72, 18.913], [10.123, 6.81, 14.485], [0.544, 4.048, 22.566], [5.795, 9.613, 20.753], [2.486, 1.721, 18.382], [5.636, 1.323, 18.357], [4.372, 4.134, 17.4], [10.218, 8.825, 14.619], [0.559, 4.365, 17.431], [3.865, 8.085, 17.594], [0.547, 6.859, 22.509], [4.047, 1.608, 22.515], [2.296, 4.362, 20.751], [5.919, 8.279, 17.465], [2.49, 6.968, 18.403], [9.298, 9.617, 20.749], [2.298, 1.636, 20.561], [9.299, 6.888, 20.555], [9.296, 2.896, 22.136], [0.547, 9.3, 22.567], [9.29, 1.726, 18.341], [7.543, 4.047, 22.562], [5.793, 1.634, 20.555], [7.547, 1.607, 22.506], [9.334, 7.278, 18.566], [1.972, 6.498, 14.671], [5.796, 6.885, 20.557], [6.314, 3.352, 17.851], [5.794, 2.897, 22.136], [9.295, 4.365, 20.748], [9.302, 1.637, 20.553], [0.545, 5.482, 21.041], [2.298, 6.884, 20.557], [7.546, 0.231, 21.04], [9.097, 3.632, 17.708], [4.046, 4.05, 22.568], [0.853, 8.312, 18.412], [7.545, 5.482, 21.04], [4.046, 0.232, 21.046], [10.788, 0.258, 18.77], [3.941, 1.521, 14.31], [6.063, 8.019, 15.512], [5.732, 5.83, 16.924], [3.854, 6.959, 14.707], [2.299, 9.611, 20.749], [9.297, 8.149, 22.137], [7.563, 0.817, 18.876], [4.046, 6.857, 22.512], [0.546, 1.608, 22.512], [5.794, 4.364, 20.746], [3.759, 5.488, 18.804], [7.546, 9.298, 22.566], [9.216, 1.31, 16.401], [10.429, 4.335, 15.38], [1.658, 8.636, 14.368], [7.817, 8.355, 18.153], [7.158, 4.526, 11.476], [10.204, 9.257, 16.484], [4.005, 9.485, 15.031], [1.953, 2.845, 14.44], [2.09, 4.901, 13.688], [2.042, 10.567, 16.95], [8.556, 1.368, 14.541], [3.95, 0.351, 18.979], [7.825, 5.254, 15.183], [10.358, 1.878, 11.756], [8.83, 10.006, 13.959]]}, "notes_on_the_results": {"known_limit": "Where our DFT code holds a lanthanide's 4f shell in the core, it uses pslibrary's PAW files with an added f projector. That projector was set by agreement with VASP, so a repeat in VASP isn't wholly independent. "}, "run_times": ["melt and quench of 2 cells with the learned potential PET-MAD, 64 runs (155 atoms): 2,363 to 4,359 s each on 4 vCPUs (AMD EPYC, Intel Xeon).", "r²SCAN relaxation in our DFT code, 127 runs (155 atoms): 109 to 729 s each on 16 vCPUs (AMD EPYC, Intel Xeon).", "HSE06 single point in our DFT code, 4 runs (155 atoms): 402 to 594 s each on 16 vCPUs (AMD EPYC)."]}